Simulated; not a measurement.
{"formula": "WO2", "space_group": "P4_2/mnm", "property": "pair of antisites", "of": {"defect": "O and W on each other's sites", "charge": 0}, "method": {"name": "r²SCAN+U (U = 3 eV on W) supercell, relaxed in a fixed cell", "program": "dft", "known_error": "It wasn't checked against measurement; in seven tests a larger cell changed it by up to 0.34 eV, and may change it by more where the two atoms aren't neighbours or leave their sites."}, "notes": ["Two nearby atoms of unlike elements, from among O and W, were exchanged in a ferromagnetic supercell of 72 atoms that repeats every 9.3 Å, and all atoms were relaxed in the fixed cell.", "The values leave out spin–orbit coupling.", "The remaining notes are on the crystal's structure and ground state.", "The magnetic orders were compared without spin–orbit coupling, which is strong on W, and can change which is lowest.", "r²SCAN+U can choose the wrong magnetic order, or give one to a crystal that really has none."], "caution": "Some of these results are doubtful; see the notes after them.", "values": {"energy_to_exchange_two_nearby_atoms_eV": 10.56}, "structure": {"cell": {"a": 4.649, "c": 3.243}, "sites": [["W", "2a", 0, 0, 0], ["O", "4f", 0.3038, 0.3038, 0]], "relaxed_in": "r²SCAN+U (U = 3 eV on W)", "starting_structure": "a calculated one from the Materials Project"}, "ground_state": {"method": "r²SCAN+U", "program": "dft", "energy_above_hull_meV_per_atom": 0, "magnetic_order": "ferromagnetic"}, "notes_on_the_results": {"notes": ["The cheapest pair that stays exchanged is O–W (2.00 Å), whose exchange takes 10.56 eV.", "The mean distance to the atoms that were nearest to each site goes from 2.05 to 2.37 Å with W on O's site and from 2.05 to 2.30 Å with O on W's site. The distances that shorten by 0.4 Å or more, to under 3.6 Å, are 2 O–W from 3.67 to 3.26 Å. One W atom moves by 0.8 Å.", "The exchanged atoms' moments: W −0.7 μB, against +1.0 on its own site. Each is counted in a sphere whose size follows the atom's shortest bond, so part of a change can come from that. It changes the crystal's net moment by −8.00 μB.", "With a U, electrons can settle in several states. Those beside the swap weren't fully searched, and no start moved an electron between atoms, so a lower state may have been missed.", "A learned potential (PET-OMat) finds that O–W (2.00 Å) goes back, so DFT started that pair from the undistorted crystal. O–W (2.07 Å) doesn't count, since on relaxing one of the two atoms goes back to its own site. The relaxation kept any symmetry that the pair has, which may be all that stops its atoms from going back.", "The remaining notes are on the crystal's structure and ground state.", "Two compounds that might be among its lowest competing phases, W₈O₂₁ (from the Materials Project, space group Pbam, with 116 atoms in its primitive cell) and W₂₅O₇₃ (from the Materials Project, space group P2/c, with 196 atoms in its primitive cell), went uncalculated, so the energy above the hull may be too low.", "The lowest calculated mixture of competing phases rests on the fitted energy of W, with which that metal's compounds are usually off by 0.1 eV for each of its atoms, and seldom by over 0.3. Alloys and other metal-rich compounds of W are left out in r²SCAN+U, and one of them might lower the mixture.", "The crystal comes out as a metal with its U, which suits insulators: a U favours moments, and an order of charges or orbitals that would open a gap can be missed.", "A U works against bonds between atoms of Mo or W, and favours moments in their place: in our tests with r²SCAN, it removed the pairs of MoO₂'s measured structure, and took the real La₂Mo₂O₇ from 9 to 67 meV per atom above the hull. Here such atoms have moments and lie near enough to bond, so those moments, the structure and any gap may be false, and the crystal may seem more stable than it is."]}, "run_times": {"this_property": ["The learned potential PET-OMat, relaxations of a supercell with an antisite pair (72 atoms, 2 defect positions): 33 s on 16 vCPUs (Intel Xeon).", "r²SCAN+U relaxation in a fixed cell, 3 runs (72 atoms, 3×3×3 k-mesh, spin-polarised): from 8.1 min (5 steps) to 25 min (12 steps) on 16 vCPUs, summing to 48 min.", "r²SCAN+U relaxation in a fixed cell (72 atoms, 3×3×3 k-mesh, spin-polarised, 19 steps): 87 min on 32 vCPUs (AMD EPYC).", "r²SCAN+U single point, 4 runs (72 atoms, 3×3×3 k-mesh, spin-polarised): 2.4 to 5.2 min each on 16 vCPUs, summing to 16 min.", "r²SCAN+U single point, 2 runs (6 atoms, spin-polarised): 22 s (324 k-points) and 54 s (2,304 k-points) on 4 vCPUs (AMD EPYC).", "r²SCAN+U single point (72 atoms, 192 k-points, spin-polarised): 12 min on 32 vCPUs (Intel Xeon).", "r²SCAN+U relaxation in a fixed cell, with its SCF unconverged (72 atoms, 3×3×3 k-mesh, spin-polarised, 3 steps): 22 min on 16 vCPUs (AMD EPYC).", "Together these used 76 vCPU-hours.", "Its runs, timed or not, include those on the perfect crystal."]}}